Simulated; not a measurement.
{"formula": "C10H22MgO2", "space_group": "C2/c", "property": "effective masses", "method": {"name": "r²SCAN+rVV10 without spin–orbit coupling or phonons, as the bare bands' conductivity masses, averaged over each edge's carriers at 300 K", "program": "The DFT code and BoltzTraP2 26.3.1", "known_error": "We have no test on bands as narrow as its holes', whose masses depend strongly on the functional, and whose real carriers often hop as small polarons, while in our tests the electrons' masses of 12 semiconductors were 8% off HSE06's."}, "notes": ["A carrier's mass is the harmonic mean over directions.", "The distance to the next band is the least at one k-point, among the states within 0.1 eV of the edge.", "A density-of-states mass gives the effective density of states at 300 K, and can lie under the conductivity mass where a band isn't parabolic.", "Values are capped at 50 mₑ. A heavier mass is only rough, and the interpolation's noise can make it far too light.", "Coordinates of k are in the reciprocal axes of the conventional cell.", "The remaining notes are on the crystal's structure and ground state.", "The gap in r²SCAN+rVV10 is typically 20 to 30% too narrow, by our tests."], "values": {"electron_mass_mₑ": 2.7, "electron_masses_by_direction_mₑ": {"along c": 1.2, "along b": 6.4, "normal to the bc plane": 8.1}, "electron_density_of_states_mass_mₑ": 4.8, "effective_density_of_conduction_states_at_300_K_per_cm3": 2.7e+20, "conduction_bottom_at": "near k = (1, 0.27, 0)", "distance_to_the_next_conduction_band_eV": 0.21, "hole_mass_mₑ": 18, "hole_masses_by_direction_mₑ": {"at 5° from [101]": 8.0, "along b": 34, "at 13° from [10−1]": "over 50"}, "hole_density_of_states_mass_mₑ": 15, "effective_density_of_valence_states_at_300_K_per_cm3": 1.4e+21, "valence_top_at": "near k = (1, 0.27, 0)", "distance_to_the_next_valence_band_eV": 0.0}, "structure": {"cell": {"a": 13.954, "b": 7.131, "c": 12.205, "beta": 110.36}, "sites": [["Mg", "4e", 0, 0.2077, 0.25], ["H", "8f", 0.068, 0.2132, 0.5961], ["H", "8f", 0.0652, 0.392, 0.8344], ["H", "8f", 0.084, 0.529, 0.6254], ["H", "8f", 0.1127, 0.1512, 0.9886], ["H", "8f", 0.1329, 0.4852, 0.4633], ["H", "8f", 0.1491, 0.0272, 0.6732], ["H", "8f", 0.1567, 0.0781, 0.4704], ["H", "8f", 0.1873, 0.3164, 0.15], ["H", "8f", 0.2125, 0.279, 0.3544], ["H", "8f", 0.1986, 0.3726, 0.8939], ["H", "8f", 0.2084, 0.5478, 0.2038], ["C", "8f", 0.082, 0.0619, 0.5976], ["C", "8f", 0.0959, -0.0011, 0.4861], ["C", "8f", 0.1349, 0.4737, 0.8776], ["C", "8f", 0.1433, 0.3577, 0.304], ["C", "8f", 0.1566, 0.4259, 0.1913], ["O", "8f", 0.0038, 0.0338, 0.3877]], "relaxed_in": "r²SCAN+rVV10", "starting_structure": "a measured one from the Crystallography Open Database"}, "ground_state": {"method": "r²SCAN+rVV10", "program": "dft", "energy_above_hull_meV_per_atom": 246, "magnetic_order": "none"}, "notes_on_the_results": {"notes": ["Holes, whose edge lies at a point near k = (1, 0.27, 0): 8.01 mₑ at 5° from [101], 34.3 along b and 59 at 13° from [10−1], with a harmonic mean of 17.5. Their density-of-states mass, with all bands and valleys, is 14.9 mₑ. At the edge's own wavevector, the next band lies 0.08 eV lower. Among the states within 0.1 eV of the edge, that vertical distance falls to zero.", "The remaining notes are on the crystal's structure and ground state.", "Its volume ends 6% smaller than in the measured structure from which it began. The calculation leaves out thermal and zero-point expansion."]}, "run_times": {"this_property": ["r²SCAN+rVV10 single point with band energies, 7 runs (70 atoms, 24 k-points): from 7 s (bands at 2 k-points) to 54 s (bands at 320 k-points) on 16 vCPUs (AMD EPYC), summing to 3.8 min.", "BoltzTraP2, band interpolation and Boltzmann transport (70 atoms, 5 bands, 550 irreducible k-points): 13 s on 4 vCPUs (Intel Xeon).", "Together these used 62 vCPU-minutes."]}}